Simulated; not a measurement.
{"formula": "TiCuSn2", "space_group": "P4/nmm", "property": "electric field gradients and quadrupole couplings", "method": {"name": "r²SCAN", "program": "dft", "known_error": "In our tests on 74 crystals, 83 quadrupole couplings of various elements lay typically 10% from the measured ones, and within 25% four times in five, though small ones can be far off."}, "notes": ["The gradients are for atoms at rest. Vzz is the tensor's principal value of largest size. A coupling is the size of eQVzz/h, for the isotope's tabulated quadrupole moment Q (Stone, IAEA, INDC(NDS)-0833, 2021). A site's number counts its element's sites in the structure's order.", "Spin–orbit coupling is left out, which can move the gradients at and beside Sn. In our tests it moved some heavy elements' by next to nothing, and Bi's in Bi₂Se₃ by over half.", "The remaining notes are on the crystal's structure and ground state.", "r²SCAN puts grey tin, the reference for Sn, about 0.1 eV per atom too far below white tin, the metal (against the real difference in Mehl et al., arXiv:2010.07168). So a metal's formation energy can be about 0.1 eV too high for each Sn atom, as our fit to measured intermetallics also finds, with a wide scatter. That changes its energy above the hull only where elemental Sn is a competing phase."], "caution": "Some of these results are doubtful; see the notes after them.", "values": {"sites": {"Ti": {"Vzz_1e21_V_per_m2": -1.44, "asymmetry": 0.0, "isotope": "49Ti", "quadrupole_coupling_size_MHz": 8.58, "highest_NQR_line_MHz": 1.84}, "Cu": {"Vzz_1e21_V_per_m2": 0.01}, "Sn1": {"Vzz_1e21_V_per_m2": -9.28, "asymmetry": 0.0}, "Sn2": {"Vzz_1e21_V_per_m2": 13.7, "asymmetry": 0.0}}}, "structure": {"origin_choice": 2, "cell": {"a": 4.076, "c": 8.972}, "sites": [["Ti", "2c", 0.25, 0.25, 0.2522], ["Cu", "2a", 0.75, 0.25, 0], ["Sn", "2b", 0.75, 0.25, 0.5], ["Sn", "2c", 0.25, 0.25, 0.8194]], "relaxed_in": "r²SCAN", "starting_structure": "a calculated one from the Alexandria database"}, "ground_state": {"method": "r²SCAN", "program": "dft", "energy_above_hull_meV_per_atom": 73, "magnetic_order": "none"}, "notes_on_the_results": {"notes": ["At Cu, a coarser mesh of k-points changes the gradient by 156%.", "By Löwdin's projections, Cu's d orbitals hold 9.75 electrons, and dxy + dx²−y² − (dxz + dyz)/2 − dz² is +0.02, with z along the axis of Vzz. These counts move charge from anions to cations, so they compare only between sites with like neighbours, and to about 0.03 electron. A positive imbalance makes Vzz more positive, but uneven p orbitals, which aren't counted, often outweigh it.", "At Ti, Sn1 and Sn2, a coarser mesh of k-points may change the gradient by up to a quarter, or by 0.04 × 10²¹ V/m² where it is small.", "At Cu the asymmetry comes out as 0.00, with Vzz along c, and 63Cu's coupling and highest NQR line as 0.043 and 0.022 MHz. Only Vzz is given as a value, and it shows only that the gradient is near zero, since in a metal so small a one may be mostly the k-mesh's noise."]}, "run_times": {"this_property": ["r²SCAN single point with electric field gradients (8 atoms, 2,700 k-points): 17 s on 16 vCPUs (AMD EPYC).", "r²SCAN single point with electric field gradients (8 atoms, 1,210 k-points): 31 s on 4 vCPUs (AMD EPYC).", "r²SCAN single point (8 atoms, 576 k-points): 25 s on 4 vCPUs (AMD EPYC).", "Together these used 8.3 vCPU-minutes."]}}